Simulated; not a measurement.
{"formula": "Ca2BiO4", "space_group": "Fd-3m", "property": "magnetic ground state among collinear orders", "method": {"name": "r²SCAN", "program": "dft", "known_error": "On insulators without a U in our tests, it told rightly whether a magnet has a net moment or is an antiferromagnet in 124 of 135, missed measured ordered moments by 0.4 μB on average, and gave an order to 9 of 22 that really have none. Its competing phases and elements may have used one too. Put on one zero, their energies agreed within 0.13 meV per atom in nine of ten, but about one magnetic run in fifty ended in another state."}, "notes": ["The moments are spins alone, and a site's is that within a sphere whose radius is about 0.4 of its atom's shortest bond.", "The values with spin–orbit coupling rest on a further run, with no atom moved and the spins started along c. All the others leave it out."], "caution": "Some of these results are doubtful; see the notes after them.", "structure": {"origin_choice": 2, "cell": {"a": 9.554}, "sites": [["Ca", "16c", 0, 0, 0], ["Bi", "8b", 0.375, 0.375, 0.375], ["O", "32e", 0.2454, 0.2454, 0.2454]], "relaxed_in": "r²SCAN", "starting_structure": "a calculated one from the Open Quantum Materials Database"}, "values": {"magnetic_order": "antiferromagnetic", "kind_of_order_is_decided_in_this_method": true, "net_moment_μB_per_formula_unit": 0.0, "site_moments_μB": {"Bi": [0.08, -0.08], "O": [0.18, -0.18]}, "with_spin_orbit": {"sizes_of_spin_moments_μB": {"O": 0.18}}, "without_it_on_the_same_k_points": {"sizes_of_spin_moments_μB": {"O": 0.18}}, "list_of_orders": [{"order": "the ground state's order (spins opposed in 2/3 of the O–O pairs at 3.25 Å and half at 3.38 Å)", "energy_meV_per_magnetic_atom": -4.7}, {"order": "spins opposed in half of the O–O pairs at 3.25 Å and 1/4 at 3.38 Å", "energy_meV_per_magnetic_atom": -3.8}, {"order": "spins opposed in none of the O–O pairs at 3.25 Å and all at 3.38 Å", "energy_meV_per_magnetic_atom": -2.5}, {"order": "parallel spins", "energy_meV_per_magnetic_atom": 0}]}, "ground_state": {"method": "r²SCAN", "program": "dft", "energy_above_hull_meV_per_atom": 77}, "notes_on_the_results": {"notes": ["By their coarse meshes of k-points, the list's energies can be several meV off.", "Another structure of this formula, one from Alexandria in space group Pbam, lies 35 meV per atom below the crystal.", "Spins are opposed in 2/3 of the O–O pairs at 3.25 Å and in half at 3.38 Å.", "This is the lowest state found from 20 collinear starts. The list's distances and energies, per O, are from rougher runs with fewer k-points, on the structure relaxed from parallel spins. With the full k-points, and relaxed only where that promised a gain, this state lies 4.7 meV per O below parallel spins. Relaxing this order promised next to no gain, so its structure is the one to which the parallel start relaxed. The list leaves out the state without moments, which lies at +24. In the list, the state at 0 is a metal.", "In r²SCAN, a gap as narrow as this crystal's is often half the real one, or less.", "By the formula's charges, its Bi has a partly filled s shell, so in the real crystal those ions may split into two valences, and have no moments. In our tests the lowest forms of BaBiO₃, SrBiO₃ and BiO₂ had two Bi sites and no moments."]}}